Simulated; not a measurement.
{"formula": "NaTbGeO4", "space_group": "Pnma", "property": "electric field gradients and quadrupole couplings", "method": {"name": "r²SCAN", "program": "our DFT code", "known_error": "In our tests on 74 crystals, 83 quadrupole couplings of various elements lay typically 10% from the measured ones, and within 25% four times in five, though small ones can be far off."}, "notes": ["The gradients are for atoms at rest. Vzz is the tensor's principal value of largest size. A coupling is the size of eQVzz/h, for the isotope's tabulated quadrupole moment Q (Stone, IAEA, INDC(NDS)-0833, 2021). A site's number counts its element's sites in the structure's order.", "Any hyperfine field from the 4f moments of Tb is left out.", "The remaining notes are on the crystal's structure and ground state.", "Tb is calculated as trivalent, with its 4f electrons held in the core, so their moment and levels are left out. Its PAW file is pslibrary's, regenerated with an added f projector that was set by agreement with VASP.", "Tb's filled 4f level can really lie above the anions' bands, and narrow the gap greatly.", "The gap in r²SCAN is usually too narrow, unless a real 4f level lies inside it."], "caution": "Some of these results are doubtful; see the notes after them.", "values": {"sites": {"Na": {"Vzz_1e21_V_per_m2": 1.24, "asymmetry": 0.31, "Vzz_axis": "at 82° to its shortest bond (to O)", "isotope": "23Na", "quadrupole_coupling_size_MHz": 3.11, "highest_NQR_line_MHz": 1.58}, "Tb": {"Vzz_1e21_V_per_m2": null}, "Ge": {"Vzz_1e21_V_per_m2": 6.14, "asymmetry": 0.98, "isotope": "73Ge", "quadrupole_coupling_size_MHz": 29.1, "highest_NQR_line_MHz": 4.44}, "O1": {"Vzz_1e21_V_per_m2": 8.94, "asymmetry": 0.02, "isotope": "17O", "quadrupole_coupling_size_MHz": 5.53, "highest_NQR_line_MHz": 1.66}, "O2": {"Vzz_1e21_V_per_m2": 9.44, "asymmetry": 0.1, "isotope": "17O", "quadrupole_coupling_size_MHz": 5.84, "highest_NQR_line_MHz": 1.75}, "O3": {"Vzz_1e21_V_per_m2": 7.42, "asymmetry": 0.03, "isotope": "17O", "quadrupole_coupling_size_MHz": 4.59, "highest_NQR_line_MHz": 1.38}}}, "structure": {"cell": {"a": 11.459, "b": 6.47, "c": 5.274}, "sites": [["Na", "4a", 0, 0, 0], ["Tb", "4c", 0.2223, 0.25, 0.4973], ["Ge", "4c", 0.4038, 0.25, 0.0574], ["O", "4c", 0.0453, 0.25, 0.3212], ["O", "4c", 0.3908, 0.25, 0.7309], ["O", "8d", 0.1723, 0.543, 0.7093]], "relaxed_in": "r²SCAN", "starting_structure": "a calculated one from the Materials Project"}, "ground_state": {"method": "r²SCAN", "program": "our DFT code", "energy_above_hull_meV_per_atom": 0, "magnetic_order_without_4f_moments": "none"}, "notes_on_the_results": {"notes": ["In 10²¹ V/m², Vzz comes out as +15.4 (asymmetry 0.47) at Tb. That isn't given as a value, since the 4f electrons are frozen as a round shell, which leaves out their own gradient.", "Where the asymmetry is near 1, Vzz's sign and axis say little."]}, "run_times": {"this_property": ["Our DFT code, r²SCAN single point with electric field gradients (28 atoms, 108 k-points): 12 s on 16 vCPUs (AMD EPYC)."]}}